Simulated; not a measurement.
{"formula": "Ca2YRh4Sb3", "space_group": "P-4m2", "property": "orbital make-up of the electronic states", "method": {"name": "r²SCAN, with Löwdin's projections of the states", "program": "our DFT code", "known_error": "In our tests on 61 crystals, our DFT code and VASP agreed within 0.05 eV on a centre and 1 point on a share nine times in ten, but another choice of orbitals often changes a share by 10 to 60% of itself, and typically moves a centre by 0.1 eV, or by 0.3 for an early metal's d and 0.7 for a metal's p."}, "notes": ["Our DFT code projects the states on free atoms' orbitals, made orthogonal by Löwdin's method, and our own script averages over energy, so counts and shares are approximate.", "A shell's centre is the mean energy of the middle 80% of its filled states, over all its element's atoms, and its marks are the means around their 10% and 90% points. Its count includes its share of the bonds, so a formally empty shell has one too.", "Energies are from the Fermi level, and states are counted down to −12 eV, or −17 for Y 4d, Sb 5s and Sb 5p. A shell may have gaps between its marks, so its centre is a mean and needn't be a level. Weight in a distant band can pull a mark far out, and the centre too.", "Densities of states are of both spins, and are converged to about 5%, except beside narrow peaks and in dips. Those at the Fermi level are averaged over about 0.1 eV, so beside a steep edge they take in its tail.", "The rest of the states lies in shells that aren't named, such as most elements' outer s, or in no orbital, as between the atoms. Most metals' empty p shells aren't projected on, so their neighbours' counts and shares take in part of that weight.", "The empty d shell of Ca is projected on for the shares, and not for the counts.", "The d shells of Ca and Y are wide enough to take in part of the neighbours' states, so their weight in the filled states and at the Fermi level can be too high.", "These states are calculated without spin–orbit coupling, which would split Sb 5p."], "structure": {"cell": {"a": 4.368, "c": 11.351}, "sites": [["Ca", "2g", 0, 0.5, 0.2685], ["Y", "1a", 0, 0, 0], ["Rh", "1c", 0.5, 0.5, 0.5], ["Rh", "1d", 0, 0, 0.5], ["Rh", "2g", 0, 0.5, 0.8533], ["Sb", "1b", 0.5, 0.5, 0], ["Sb", "2g", 0, 0.5, 0.6294]], "relaxed_in": "r²SCAN", "starting_structure": "a calculated one from the Alexandria database"}, "values": {"filled_shells": {"Y 4d": {"electrons_per_atom": 2.2, "centre_eV": -2.69, "lower_mark_eV": -6.6, "upper_mark_eV": -0.6}, "Rh 4d": {"electrons_per_atom": 8.6, "centre_eV": -2.51, "lower_mark_eV": -4.4, "upper_mark_eV": -1.2}, "Sb 5s": {"electrons_per_atom": 1.5, "centre_eV": -10.28, "lower_mark_eV": -10.8, "upper_mark_eV": -6.7}, "Sb 5p": {"electrons_per_atom": 3.6, "centre_eV": -3.76, "lower_mark_eV": -5.3, "upper_mark_eV": -0.8}}, "states_at_the_fermi_level_per_eV_per_atom": 0.44, "mean_states_per_eV_per_atom_in_ranges_from_the_fermi_level": {"−1.5 to 0 eV": 0.55, "−0.3 to 0 eV": 0.62, "0 to 0.3 eV": 0.58, "0 to 1.5 eV": 0.5}, "shares_at_the_fermi_level_percent": {"Rh 4d": 39, "Sb 5p": 23, "Ca 3d": 12, "Y 4d": 10, "Sb 5s": 2, "the rest": 14}, "states_at_the_fermi_level_per_eV_per_atom_of_its_element": {"Ca 3d": 0.27, "Y 4d": 0.45, "Rh 4d": 0.43, "Sb 5s": 0.028, "Sb 5p": 0.34}}, "ground_state": {"method": "r²SCAN", "program": "our DFT code", "energy_above_hull_meV_per_atom": 66, "magnetic_order": "none"}, "notes_on_the_results": {"notes": ["Within 1.5 eV of the Fermi level the density of states, per eV and atom and averaged over about 0.1 eV, is highest (0.97) at −1.45 eV. Within 1.5 eV of the Fermi level it is lowest (0.30) at +1.05 eV."]}, "run_times": {"this_property": ["Our DFT code, r²SCAN single point with density of states, 2 runs (10 atoms, 192 k-points, 1,350-point k-mesh for the density of states): 51 to 73 s each on 16 vCPUs (Intel Xeon).", "Of these, the runs added for the analysis of the shells (methods run: r²SCAN) used 19 vCPU-minutes.", "Of these, the runs added for the analysis of the Fermi level (methods run: r²SCAN) used 14 vCPU-minutes.", "A calculation may also rest on runs that weren't added for it."]}}